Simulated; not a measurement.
{"material": "amorphous SiO₂/largely crystalline HfO₂ with an oxide layer of 75% Y and 25% Ga", "family": "dipole layers between amorphous silica and largely crystalline hafnia", "design": {"dopant": "Ga", "codopant": "Y", "share": 75}, "added_cations_1e14_per_cm2": {"Ga": 1.81, "Y": 5.44}, "method": "Learned potentials made this structure. NEP89 quenched the two films, and PET-MAD relaxed them, and then, with every mass set to 25 u, melted the middle of the stack at 5000 K, held it at 3200 K for 4.5 ps, cooled it to 1400 K in 9 ps and then to 100 K, and relaxed it. r²SCAN at 500 eV (PAW, Γ point, dipole correction) then relaxed it for up to 12 steps, towards 0.12 eV/Å. Atoms tagged 0 stayed where the potentials put them, and those tagged 2 moved as one body. The undoped stacks' and crystalline oxides' values were calculated beforehand in the DFT code, with the same PAW files. A threshold shift is the vacuum step of a blank, which is the same stack with a layer of HfO₂, less this stack's.", "check_against_measurements": "This method missed its check: for six elements, differences between mean shifts were 0.32 V off, where 0.25 was allowed and predicting no change gives 0.44. That supports a large change's direction, and not its size. The other quantities are unchecked. No measured shift was compared for Ga. Measured with Y alone, in other stacks: −0.14 V for 0.1 nm of its oxide, and −0.22 V for 0.7 nm (Zheng et al., IEEE Transactions on Electron Devices, 2022).", "limits": "There is no silicon channel, gate metal or fixed charge, and the layer was put at the interface by hand. The potentials have no explicit long-range electrostatics. PET-MAD's energies favour large dipoles more than r²SCAN's do, so it probably exaggerates differences between layers. The slab's free faces can set its gap. The melt's height is fixed by an assumed volume for each oxide, which the added thickness mostly repeats.", "note": "This is one small glass. Its step scatters from glass to glass by 0.6 to 1.2 V, depending on the layer, so only the mean of many is a prediction. A state's shares are as the DFT code divides it among the atoms, and another division would give other shares.", "zero_of_the_shifts": "The blank only adds HfO₂ to HfO₂, which should shift nothing, yet its vacuum step lies 0.26 ± 0.05 V from that of the stack with no layer, for an unknown cause. So the zero of these shifts is unsure by about that much, and those from the blank were mostly more negative than the measured ones. This layer's mean shift is negative from the blank and positive from the stack with no layer, so the calculation doesn't show which way it moves a threshold.", "threshold_shift_of_all_cells_V": {"mean": -0.229, "standard_error": 0.067, "cells": 128, "mean_from_the_stack_with_no_layer": 0.036}, "r2SCAN": {"vacuum_step_hafnia_less_silica_eV": -1.06, "slab_gap_eV": 4.285, "highest_filled_state_shares": {"O": 0.95, "Si": 0.0, "Hf": 0.04, "Y": 0.01, "Ga": 0.0}, "lowest_empty_state_shares": {"O": 0.55, "Si": 0.04, "Hf": 0.25, "Y": 0.08, "Ga": 0.09}, "threshold_shift_V": -0.584, "largest_force_left_eV_per_angstrom": 0.076, "dopants": {"Ga": {"effective_coordination_number": 4.33, "oxygen_bond_angstrom": 1.893, "share_of_its_oxygens_on_Si": 0.33, "share_of_its_oxygens_on_Hf": 0.56}, "Y": {"effective_coordination_number": 5.16, "oxygen_bond_angstrom": 2.268, "share_of_its_oxygens_on_Si": 0.42, "share_of_its_oxygens_on_Hf": 0.62}}, "Si_O_Si_bridges": 43, "oxygens_on_one_Si": 11, "O_O_bonds": 0}, "structure_from_the_learned_potentials": {"cell_angstrom": [10.5, 10.5, 29.0], "elements": "O O O O O O Si Si Si O O O Si O Si Si Si Si O O O O O Si O O O Si O O Si O O O Si O O O Si O O Si O O O O O Si Si O Si O O O O O Si O O Si O Si O Si Si Si O O Si O O O O Hf Hf O Hf Hf O O Hf O O O Hf O O O O O O O Hf O Hf O O O O O Hf Hf O O O Hf Hf Hf O Hf O Hf O O O Hf O Hf O O O O O Hf O O O O O Hf O O Hf O Hf O O O Hf O O Hf Hf O Y O O Y O O Ga O O Y O O Y O O Ga Y Y O O", "tags": "11001100000011010001100001110101101101101100000100001011100001010101011112222112122221212122212121222122211211112112121221211112221211111111221211111111111111111111", "positions_angstrom": [[1.217, 3.822, 10.926], [2.954, 5.689, 10.744], [2.245, 6.961, 5.996], [9.739, 0.756, 5.209], [0.796, 1.24, 11.15], [6.607, 10.329, 10.427], [4.377, 3.445, 6.777], [8.325, 4.834, 6.557], [2.793, 5.748, 6.924], [3.972, 4.904, 6.145], [1.731, 2.239, 8.847], [9.006, 8.667, 5.537], [3.864, 2.698, 12.569], [5.397, 3.206, 12.499], [6.05, 4.673, 8.785], [7.9, 10.317, 11.412], [5.438, 9.182, 6.613], [8.047, 7.608, 6.334], [8.058, 1.578, 6.98], [3.252, 2.21, 11.133], [4.005, 7.991, 10.534], [2.16, 9.079, 7.746], [0.265, 2.458, 6.786], [9.608, 6.411, 8.568], [4.755, 3.789, 8.337], [7.186, 4.132, 9.848], [2.64, 6.548, 15.012], [0.351, 10.163, 11.186], [3.973, 8.956, 5.938], [7.705, 5.615, 12.062], [6.451, 1.424, 6.857], [7.878, 1.072, 12.47], [1.144, 5.784, 12.812], [10.213, 9.863, 7.416], [8.336, 4.679, 10.886], [8.995, 3.368, 11.67], [1.187, 9.284, 5.339], [5.422, 5.97, 9.588], [2.076, 4.867, 11.823], [9.506, 5.06, 7.67], [9.333, 5.801, 10.09], [1.341, 5.749, 14.499], [5.422, 9.258, 8.256], [1.712, 4.614, 7.396], [3.032, 2.526, 6.663], [6.487, 8.022, 6.207], [5.645, 2.652, 6.145], [3.895, 6.545, 9.755], [9.346, 2.083, 6.12], [3.34, 6.514, 8.236], [2.411, 8.58, 6.21], [6.914, 4.845, 7.404], [7.736, 8.896, 12.219], [8.411, 7.38, 7.943], [0.837, 9.298, 9.899], [9.265, 10.378, 10.587], [1.753, 2.345, 10.479], [0.404, 7.352, 8.339], [8.251, 6.157, 5.62], [1.647, 2.975, 7.418], [6.047, 0.08, 6.054], [3.576, 9.522, 11.092], [5.942, 1.275, 8.39], [8.672, 2.393, 13.013], [10.173, 9.781, 5.795], [5.505, 0.006, 9.276], [8.738, 3.546, 5.636], [4.009, 0.035, 9.906], [0.667, 8.96, 8.36], [2.957, 4.032, 12.895], [2.186, 9.735, 11.886], [5.138, 4.521, 15.131], [10.332, 4.276, 17.846], [1.954, 4.608, 22.259], [8.951, 4.601, 22.265], [0.202, 0.466, 21.967], [0.207, 7.191, 23.36], [5.786, 0.636, 18.228], [5.576, 9.761, 20.132], [7.205, 5.716, 21.98], [10.395, 8.148, 16.37], [7.205, 0.467, 21.974], [5.456, 6.047, 23.791], [0.186, 3.188, 21.776], [3.703, 1.938, 23.36], [10.354, 9.428, 12.6], [1.952, 0.798, 23.777], [9.01, 9.649, 20.12], [5.451, 3.236, 23.744], [1.901, 9.348, 20.055], [1.962, 8.491, 23.723], [3.721, 8.44, 21.772], [0.198, 1.939, 23.359], [2.157, 1.832, 19.582], [3.712, 7.193, 23.359], [1.892, 4.352, 20.13], [8.958, 8.488, 23.737], [4.89, 6.078, 13.113], [1.958, 6.051, 23.783], [1.946, 3.238, 23.726], [5.457, 9.853, 22.255], [0.308, 3.191, 19.554], [8.954, 0.793, 23.785], [3.707, 0.467, 21.965], [5.462, 8.489, 23.735], [9.021, 5.77, 18.295], [6.319, 4.637, 13.529], [5.457, 4.602, 22.268], [4.867, 8.459, 14.628], [3.852, 8.57, 19.592], [1.207, 4.28, 15.139], [5.02, 5.808, 18.31], [5.449, 0.793, 23.783], [5.219, 2.008, 19.63], [3.697, 10.074, 18.22], [7.201, 1.939, 23.367], [8.588, 7.181, 16.887], [8.953, 9.852, 22.258], [9.865, 1.673, 14.042], [8.96, 6.046, 23.789], [3.711, 3.188, 21.778], [0.282, 7.044, 18.118], [3.709, 5.715, 21.975], [0.056, 8.437, 19.61], [1.162, 9.615, 15.155], [5.317, 4.522, 20.134], [7.125, 4.918, 18.264], [8.945, 3.236, 23.743], [7.199, 3.186, 21.782], [1.955, 9.857, 22.252], [8.968, 4.137, 20.065], [0.204, 5.714, 21.974], [1.791, 0.494, 18.126], [3.386, 6.91, 18.715], [7.022, 3.332, 19.581], [8.811, 7.114, 19.769], [7.425, 1.833, 18.433], [0.349, 9.542, 17.856], [3.626, 3.227, 19.686], [5.388, 6.728, 16.59], [0.201, 8.438, 21.774], [7.21, 7.193, 23.366], [7.263, 8.543, 19.661], [7.211, 8.437, 21.777], [3.231, 9.951, 14.101], [0.054, 1.724, 18.224], [4.592, 9.702, 12.341], [6.867, 8.235, 15.92], [5.743, 7.27, 19.52], [5.136, 1.284, 16.526], [10.199, 10.303, 14.216], [3.613, 1.662, 13.812], [7.889, 3.38, 14.019], [0.141, 2.76, 16.2], [2.053, 1.664, 16.509], [9.01, 9.109, 15.079], [3.899, 2.856, 15.882], [3.958, 4.042, 17.864], [7.252, 6.937, 14.173], [4.455, 6.438, 14.964], [9.07, 7.375, 13.172], [5.789, 7.903, 12.592], [6.889, 9.42, 17.853], [0.066, 6.739, 14.867]]}, "structure_after_r2SCAN": {"cell_angstrom": [10.5, 10.5, 29.0], "elements": "O O O O O O Si Si Si O O O Si O Si Si Si Si O O O O O Si O O O Si O O Si O O O Si O O O Si O O Si O O O O O Si Si O Si O O O O O Si O O Si O Si O Si Si Si O O Si O O O O Hf Hf O Hf Hf O O Hf O O O Hf O O O O O O O Hf O Hf O O O O O Hf Hf O O O Hf Hf Hf O Hf O Hf O O O Hf O Hf O O O O O Hf O O O O O Hf O O Hf O Hf O O O Hf O O Hf Hf O Y O O Y O O Ga O O Y O O Y O O Ga Y Y O O", "tags": "11001100000011010001100001110101101101101100000100001011100001010101011112222112122221212122212121222122211211112112121221211112221211111111221211111111111111111111", "positions_angstrom": [[1.176, 3.915, 10.862], [2.91, 5.786, 10.71], [2.245, 6.961, 5.996], [9.739, 0.756, 5.209], [0.793, 1.344, 11.149], [6.518, 10.353, 10.424], [4.377, 3.445, 6.777], [8.325, 4.834, 6.557], [2.793, 5.748, 6.924], [3.972, 4.904, 6.145], [1.731, 2.239, 8.847], [9.006, 8.667, 5.537], [3.868, 2.866, 12.469], [5.381, 3.419, 12.44], [6.05, 4.673, 8.785], [7.84, 10.469, 11.374], [5.438, 9.182, 6.613], [8.047, 7.608, 6.334], [8.058, 1.578, 6.98], [3.272, 2.37, 11.034], [3.983, 8.078, 10.472], [2.16, 9.079, 7.746], [0.265, 2.458, 6.786], [9.608, 6.411, 8.568], [4.755, 3.789, 8.337], [7.185, 4.156, 9.841], [2.547, 6.827, 14.769], [0.311, 10.275, 11.152], [3.973, 8.956, 5.938], [7.677, 5.727, 11.995], [6.451, 1.424, 6.857], [7.718, 1.236, 12.416], [1.031, 5.906, 12.694], [10.213, 9.863, 7.416], [8.313, 4.755, 10.864], [8.973, 3.466, 11.647], [1.187, 9.284, 5.339], [5.416, 5.986, 9.581], [2.006, 4.976, 11.764], [9.506, 5.06, 7.67], [9.335, 5.839, 10.082], [1.243, 5.993, 14.366], [5.422, 9.258, 8.256], [1.712, 4.614, 7.396], [3.032, 2.526, 6.663], [6.487, 8.022, 6.207], [5.645, 2.652, 6.145], [3.898, 6.594, 9.742], [9.346, 2.083, 6.12], [3.34, 6.514, 8.236], [2.411, 8.58, 6.21], [6.914, 4.845, 7.404], [7.696, 9.049, 12.176], [8.411, 7.38, 7.943], [0.716, 9.349, 9.879], [9.212, 10.581, 10.566], [1.742, 2.438, 10.457], [0.404, 7.352, 8.339], [8.251, 6.157, 5.62], [1.647, 2.975, 7.418], [6.047, 0.08, 6.054], [3.481, 9.619, 10.997], [5.942, 1.275, 8.39], [8.557, 2.531, 12.962], [10.173, 9.781, 5.795], [5.442, 0.028, 9.25], [8.738, 3.546, 5.636], [3.909, 0.101, 9.781], [0.667, 8.96, 8.36], [2.907, 4.166, 12.845], [2.091, 9.813, 11.785], [4.976, 4.818, 15.012], [9.893, 4.699, 17.561], [1.451, 5.144, 21.952], [8.448, 5.138, 21.958], [-0.3, 1.003, 21.66], [-0.295, 7.728, 23.053], [5.342, 1.114, 17.932], [5.09, 10.288, 19.814], [6.702, 6.253, 21.673], [10.207, 8.397, 16.229], [6.702, 1.004, 21.667], [4.954, 6.584, 23.484], [-0.316, 3.724, 21.469], [3.201, 2.475, 23.053], [10.288, 9.544, 12.544], [1.45, 1.335, 23.47], [8.489, 10.166, 19.825], [4.948, 3.772, 23.438], [1.405, 9.881, 19.756], [1.46, 9.028, 23.416], [3.218, 8.977, 21.465], [-0.304, 2.476, 23.052], [1.686, 2.322, 19.27], [3.209, 7.73, 23.053], [1.403, 4.847, 19.822], [8.455, 9.025, 23.43], [4.838, 6.274, 12.91], [1.455, 6.588, 23.476], [1.443, 3.774, 23.419], [4.955, 10.39, 21.949], [-0.144, 3.641, 19.271], [8.451, 1.33, 23.478], [3.204, 1.004, 21.658], [4.959, 9.026, 23.428], [8.584, 6.169, 18.105], [6.258, 4.89, 13.505], [4.954, 5.139, 21.961], [4.792, 8.692, 14.396], [3.372, 9.066, 19.284], [1.169, 4.531, 15.042], [4.54, 6.302, 18.05], [4.946, 1.329, 23.476], [4.743, 2.512, 19.307], [3.224, 10.537, 17.913], [6.699, 2.476, 23.06], [8.342, 7.484, 16.609], [8.45, 10.389, 21.951], [9.76, 1.827, 13.928], [8.458, 6.582, 23.482], [3.209, 3.725, 21.472], [-0.089, 7.423, 18.039], [3.206, 6.252, 21.668], [-0.458, 8.934, 19.363], [1.076, 9.784, 15.067], [4.816, 5.031, 19.829], [6.678, 5.382, 18.012], [8.442, 3.773, 23.436], [6.697, 3.723, 21.475], [1.453, 10.394, 21.945], [8.505, 4.631, 19.776], [-0.299, 6.25, 21.667], [1.314, 0.914, 17.859], [2.92, 7.47, 18.292], [6.528, 3.805, 19.285], [8.285, 7.626, 19.473], [6.969, 2.313, 18.147], [-0.131, 9.944, 17.585], [3.142, 3.718, 19.371], [5.182, 7.128, 16.39], [-0.301, 8.975, 21.467], [6.707, 7.73, 23.06], [6.76, 9.032, 19.373], [6.708, 8.974, 21.47], [3.158, 10.167, 14.014], [-0.418, 2.15, 17.944], [4.49, 9.898, 12.216], [6.697, 8.6, 15.68], [5.214, 7.773, 19.292], [4.62, 1.782, 16.295], [10.137, 10.486, 14.118], [3.529, 1.831, 13.67], [7.856, 3.562, 14.001], [-0.296, 3.157, 15.952], [1.581, 2.032, 16.23], [8.875, 9.338, 14.902], [3.359, 3.341, 15.578], [3.453, 4.559, 17.563], [7.111, 7.061, 14.05], [4.363, 6.711, 14.745], [8.966, 7.506, 13.085], [5.712, 8.11, 12.378], [6.446, 9.861, 17.534], [-0.055, 6.924, 14.754]]}, "run_times": ["melt and quench of 2 cells with the learned potential PET-MAD, 64 runs (164 atoms): 2,831 to 5,038 s each on 4 vCPUs (AMD EPYC, Intel Xeon).", "r²SCAN relaxation, 128 runs (164 atoms): 103 to 878 s each on 16 vCPUs (AMD EPYC, Intel Xeon).", "HSE06 single point, 4 runs (164 atoms): 434 to 702 s each on 16 vCPUs (AMD EPYC, Intel Xeon)."]}